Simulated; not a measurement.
{"formula": "Ba(VO)2(AsO4)2", "space_group": "Cc", "property": "magnetic ground state among collinear orders", "method": {"name": "r²SCAN+U (U = 1 eV on V)", "program": "dft", "known_error": "On oxides and halides with a U in our tests, it told rightly whether a magnet has a net moment or is an antiferromagnet in 158 of 184, missed measured ordered moments by 0.3 μB on average, and gave an order to 10 of 11 that really have none. Its competing phases and elements may have used any of our builds. Put on one zero, their energies agreed within 0.13 meV per atom in nine of ten, but about one magnetic run in fifty ended in another state."}, "notes": ["The moments are spins alone, and a site's is that within a sphere whose radius is about 0.4 of its atom's shortest bond.", "A label such as V1 counts that element's sites, in the structure's order.", "A U can give moments to a compound with one d electron that really has none, as it does the metal SrVO₃, and VO₂, whose ions really pair."], "caution": "Some of these results are doubtful; see the notes after them.", "values": {"magnetic_order": "antiferromagnetic", "kind_of_order_is_decided_in_this_method": false, "net_moment_μB_per_formula_unit": 0.0, "site_moments_μB": {"V1": [0.72, -0.72], "V2": [0.72, -0.72], "V3": [0.72, -0.72], "V4": [0.72, -0.72], "O3": [0.12, -0.12], "O4": [0.13, -0.13], "O17": [0.12, -0.12], "O18": [0.12, -0.12]}, "list_of_orders": [{"order": "the ground state's order (spins opposed in all of the V2–V3 pairs at 3.36 Å, all of the V1–V4 pairs at 3.38 Å, all of the V3–V4 pairs at 4.78 Å and all of the V1–V2 pairs at 4.80 Å)", "energy_meV_per_magnetic_atom": -0.9}, {"order": "spins opposed in half of the V2–V3 pairs at 3.36 Å, all of the V1–V4 pairs at 3.38 Å, all of the V3–V4 pairs at 4.78 Å and half of the V1–V2 pairs at 4.80 Å", "energy_meV_per_magnetic_atom": -0.7}, {"order": "spins opposed in all of the V2–V3 pairs at 3.36 Å, all of the V1–V4 pairs at 3.38 Å, none of the V3–V4 pairs at 4.78 Å and all of the V1–V2 pairs at 4.80 Å", "energy_meV_per_magnetic_atom": -0.7}, {"order": "parallel spins", "energy_meV_per_magnetic_atom": 0}]}, "structure": {"cell": {"a": 25.945, "b": 4.662, "c": 18.251, "beta": 134.56}, "sites": [["Ba", "4a", 0, 0.1335, 0], ["Ba", "4a", 0.2438, 0.3208, 0.4992], ["V", "4a", 0.0476, 0.4675, 0.3746], ["V", "4a", 0.1746, 0.2727, 0.725], ["V", "4a", 0.3253, 0.2184, 0.7733], ["V", "4a", 0.4473, 0.0202, 0.1205], ["As", "4a", 0.0768, 0.0104, 0.269], ["As", "4a", 0.1921, 0.2261, 0.1104], ["As", "4a", 0.3073, 0.2804, 0.3842], ["As", "4a", 0.4206, 0.4694, 0.2274], ["O", "4a", 0.0149, 0.1886, 0.1581], ["O", "4a", 0.0371, 0.3, 0.7583], ["O", "4a", 0.0423, 0.3297, 0.4492], ["O", "4a", 0.0978, 0.4279, 0.6455], ["O", "4a", 0.1056, 0.2013, 0.3715], ["O", "4a", 0.1415, 0.0454, 0.1206], ["O", "4a", 0.1472, 0.337, 0.9897], ["O", "4a", 0.1552, 0.0579, 0.803], ["O", "4a", 0.2238, 0.4722, 0.6853], ["O", "4a", 0.2376, 0.4763, 0.3488], ["O", "4a", 0.2602, 0.0214, 0.1437], ["O", "4a", 0.2755, 0.023, 0.8107], ["O", "4a", 0.3457, 0.4458, 0.7015], ["O", "4a", 0.352, 0.1868, 0.5059], ["O", "4a", 0.3581, 0.4639, 0.3752], ["O", "4a", 0.3867, 0.2806, 0.1224], ["O", "4a", 0.4005, 0.0526, 0.8518], ["O", "4a", 0.4541, 0.1629, 0.048], ["O", "4a", 0.4587, 0.215, 0.7369], ["O", "4a", 0.484, 0.3018, 0.3401]], "relaxed_in": "r²SCAN+U (U = 1 eV on V)", "starting_structure": "a calculated one from the Materials Project"}, "ground_state": {"method": "r²SCAN+U", "program": "dft", "energy_above_hull_meV_per_atom": 6}, "notes_on_the_results": {"notes": ["By their coarse meshes of k-points, the list's energies can be several meV off.", "The lowest orders that were compared lie within 1 meV per magnetic atom of each other, so in this method the crystal would order only below about 10 K, if at all, unless other pairs of spins couple more strongly.", "The magnetic order is undecided, since the lowest states are too close to rank with confidence. One of them has a net moment of 0.5 μB per formula unit, and the values are for another. Spins are opposed in all of the V2–V3 pairs at 3.36 Å and in all of the V1–V4 pairs at 3.38 Å.", "This is the lowest state found from 71 collinear starts. The list's distances and energies, per V, are from rougher runs with fewer k-points, on the structure relaxed from parallel spins. With the full k-points, and relaxed only where that promised a gain, this state lies 0.9 meV per V below parallel spins. Relaxing this order promised next to no gain, so its structure is the one to which the parallel start relaxed. The gap depends on the order: in r²SCAN+U and on the same k-points, another state, with a net moment of 0.5 μB per formula unit, has a gap that is 0.14 eV narrower. In the rougher runs, an opposed order at −0.9 meV per V has a gap in r²SCAN+U that is 0.29 eV wider than parallel spins'. The list leaves out further states, from −0.7 up.", "The electrons with a U may settle in several states, and this is the lowest that a search found in this cell."]}}